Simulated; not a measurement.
{"formula": "Na3ScI4Br2", "space_group": "C2", "property": "orbital make-up of the electronic states", "method": {"name": "r²SCAN+rVV10, with Löwdin's projections of the states", "program": "our DFT code", "known_error": "In our tests on 61 crystals, our DFT code and VASP agreed within 0.05 eV on a centre and 1 point on a share nine times in ten, but another choice of orbitals often changes a share by 10 to 60% of itself, and typically moves a centre by 0.1 eV, or by 0.3 for an early metal's d and 0.7 for a metal's p."}, "notes": ["Our DFT code projects the states on free atoms' orbitals, made orthogonal by Löwdin's method, and our own script averages over energy, so counts and shares are approximate.", "A shell's centre is the mean energy of the middle 80% of its filled states, over all its element's atoms, and its marks are the means around their 10% and 90% points. Its count includes its share of the bonds, so a formally empty shell has one too.", "Energies are from the valence-band top, and states are counted down to −17 eV. A shell may have gaps between its marks, so its centre is a mean and needn't be a level. Weight in a distant band can pull a mark far out, and the centre too.", "The shares of the highest filled and the lowest empty state are means over any states that are degenerate with them. Those within 0.3 eV can differ, since a flatter band nearby can outweigh that state.", "The rest of the states lies in shells that aren't named, such as most elements' outer s, or in no orbital, as between the atoms. Most metals' empty p shells aren't projected on, so their neighbours' counts and shares take in part of that weight.", "The d shell of Sc is wide enough to take in part of the neighbours' states, so its weight in the filled states can be too high.", "These states are calculated without spin–orbit coupling, which would split Br 4p and I 5p.", "The remaining notes are on the crystal's structure and ground state.", "The gap of a halide in r²SCAN+rVV10 is typically 25 to 35% too narrow, by our tests.", "With spin–orbit coupling a gap in r²SCAN+rVV10 is usually too narrow, so it needn't be nearer the real one than the gap without."], "values": {"filled_shells": {"Sc 3d": {"electrons_per_atom": 1.6, "centre_eV": null, "lower_mark_eV": null, "upper_mark_eV": -1.1}, "I 5p": {"electrons_per_atom": 5.5, "centre_eV": -1.21, "lower_mark_eV": -2.5, "upper_mark_eV": -0.3}, "Br 4p": {"electrons_per_atom": 5.6, "centre_eV": -2.13, "lower_mark_eV": -3.0, "upper_mark_eV": -0.9}}, "shares_within_0.3_eV_of_the_valence_band_top_percent": {"I 5p": 95, "Br 4p": 3, "the rest": 1}, "shares_within_0.3_eV_of_the_conduction_band_bottom_percent": {"Sc 3d": 88, "I 5p": 6, "Br 4p": 3, "the rest": 3}, "shares_of_the_highest_filled_state_percent": {"I 5p": 96, "Br 4p": 2, "Sc 3d": 1, "the rest": 1}, "shares_of_the_lowest_empty_state_percent": {"Sc 3d": 87, "I 5p": 6, "the rest": 7}}, "structure": {"cell": {"a": 7.508, "b": 12.872, "c": 7.524, "beta": 111.63}, "sites": [["Na", "2a", 0, 0, 0], ["Na", "2a", 0, 0.3192, 0], ["Na", "2b", 0, 0.8087, 0.5], ["Sc", "2a", 0, 0.6573, 0], ["I", "4c", 0.245, 0.8149, 0.2495], ["I", "4c", 0.2421, 0.5019, 0.2529], ["Br", "4c", 0.2209, 0.6598, 0.7909]], "relaxed_in": "r²SCAN+rVV10", "starting_structure": "a calculated one, made by putting other elements into a structure from the Materials Project or the Crystallography Open Database and relaxing it with the learned potential PET-OMat"}, "ground_state": {"method": "r²SCAN+rVV10", "program": "our DFT code", "energy_above_hull_meV_per_atom": 25, "magnetic_order": "none"}, "notes_on_the_results": {"notes": ["Part of Sc 3d lies far down, among the s bands, which pull its lower mark down to −7.0 eV, and can pull its centre too, which comes out at −2.00 eV, so neither is given as a value."]}, "run_times": {"this_property": ["Our DFT code, r²SCAN+rVV10 single point with density of states (10 atoms, 4×4×4 k-mesh, 648-point k-mesh for the density of states): 92 s on 16 vCPUs (Intel Xeon)."]}}